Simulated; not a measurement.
{"material": "amorphous Al₅₀Ba₂₄Si₁₈La₈ oxynitride with 22% N", "nominal_atomic_percent": {"Al": 21.51, "Ba": 10.33, "La": 3.44, "N": 12.53, "O": 44.44, "Si": 7.74}, "how_its_cells_were_made": "The learned potential PET-MAD-S 1.6 cooled 6 melts of about 99 atoms (starting temperature 3800 to 4200 K) at 84 to 91 K/ps, with its pressure corrected to DFT's, to 45% of their starting temperature, and then to 300 K in a few ps. VASP, in r²SCAN+rVV10 without spin, then relaxed each glass's atoms and volume at 0 K. Springs kept the hot anions from pairing. So fast a quench leaves more disorder than a real glass has, and the composition may really crystallise or unmix.", "cell": "Number 4 of 6. One cell's values scatter about the glass's.", "atoms_in_the_cell": {"Al": 22, "Ba": 10, "La": 3, "N": 13, "O": 44, "Si": 8}, "structure": {"method": "A learned potential's quench, last relaxed in r²SCAN+rVV10 by our DFT code.", "cubic_cell_side_angstrom": 11.301, "positions_angstrom": {"Al": [[4.7, 0.86, 9.72], [0.47, 2.47, 6.99], [9.57, 3.54, 6.23], [6.32, 0.26, 0.87], [7.81, 1.67, 2.34], [3.59, 10.14, 4.59], [1.39, 0.53, 3.05], [3.9, 7.51, 4.29], [8.24, 9.34, 2.19], [5.3, 5.82, 11.06], [6.71, 8.83, 11.06], [2.11, 5.24, 11.14], [4.67, 4.68, 4.45], [2.48, 2.79, 4.7], [0.09, 9.86, 8.89], [2.27, 5.4, 6.08], [6.62, 10.58, 7.97], [2.02, 6.26, 8.47], [9.76, 0.86, 4.61], [2.55, 2.35, 9.57], [9.26, 0.4, 7.23], [8.93, 9.6, 9.58]], "Ba": [[10.3, 7.09, 0.39], [11.29, 9.11, 4.59], [5.53, 7.49, 7.9], [6.24, 1.49, 5.32], [7.13, 3.01, 9.34], [10.98, 3.66, 3.06], [4.01, 2.66, 1.38], [9.95, 6.56, 7.51], [3.39, 8.9, 0.76], [10.82, 3.24, 10.07]], "La": [[10.39, 10.89, 1.12], [8.13, 6.39, 4.09], [2.82, 0.23, 7.3]], "N": [[3.03, 0.75, 10.44], [9.11, 10.75, 5.61], [9.99, 8.86, 2.29], [3.63, 6.04, 0.52], [2.86, 4.8, 7.78], [4.22, 2.45, 8.76], [9.89, 10.98, 8.82], [1.22, 9.68, 7.44], [7.39, 9.3, 3.88], [10.88, 0.65, 3.18], [10.19, 1.8, 6.22], [4.45, 9.18, 3.34], [1.27, 6.82, 6.77]], "O": [[5.99, 1.32, 10.81], [5.5, 4.21, 7.17], [8.98, 8.06, 5.6], [0.44, 1.31, 0.01], [2.16, 3.57, 10.73], [1.58, 4.3, 4.91], [7.91, 3.54, 6.83], [4.19, 3.06, 4.86], [8.35, 2.89, 1.16], [1.45, 5.26, 1.55], [5.92, 7.37, 10.55], [7.19, 9.41, 9.2], [1.12, 6.06, 9.97], [3.15, 8.61, 5.7], [2.02, 10.67, 4.17], [9.58, 4.8, 5.0], [10.27, 8.43, 9.32], [8.79, 5.38, 1.98], [1.77, 1.86, 5.98], [6.45, 4.74, 0.63], [1.21, 1.95, 8.51], [6.73, 8.36, 1.71], [2.69, 7.13, 3.01], [4.99, 10.94, 8.49], [1.83, 11.04, 1.45], [8.81, 4.8, 10.7], [4.31, 11.27, 5.64], [5.7, 7.08, 3.89], [5.04, 4.97, 9.52], [6.06, 1.37, 2.26], [0.97, 10.15, 10.48], [5.59, 10.13, 0.24], [2.12, 2.13, 3.11], [7.35, 6.12, 6.67], [10.82, 3.97, 7.48], [6.84, 9.52, 6.55], [8.0, 11.27, 1.58], [8.47, 9.2, 11.29], [7.52, 0.76, 7.7], [3.82, 5.99, 5.31], [6.44, 4.55, 4.77], [3.0, 7.79, 8.39], [8.46, 1.89, 3.9], [3.93, 4.8, 2.86]], "Si": [[4.29, 4.09, 8.31], [2.94, 5.83, 2.09], [8.07, 9.44, 5.44], [8.06, 4.5, 0.82], [6.0, 8.59, 3.23], [2.1, 8.31, 7.06], [6.83, 4.65, 6.37], [1.63, 0.22, 11.17]]}}, "density": {"method": "The volume that VASP's r²SCAN+rVV10 gave after the learned potential's quench.", "known_error": "It was 4% from the measured density (root mean square) in 45 oxide glasses and dense films.", "g_per_cm3": 4.02}, "thermal_conductivity": {"method": "Calculated by the harmonic theory of Allen and Feldman, in r²SCAN+rVV10 without spin, by our plane-wave PAW DFT code. That relaxed the cell's atoms again at its volume, to 0.003 eV/Å, and found its force constants by perturbation theory, at 500 eV and Γ. They were interpolated to 4×4×4 wavevectors, with the long-ranged forces of the Born charges. A mode's diffusivity sums its couplings to the others by the heat flux, and we gave that sum's delta function a Gaussian's standard deviation of 1.3 meV, which is four spacings of the lower half of the modes. The modes have Bose–Einstein statistics, and the structure is frozen at every temperature. Anharmonicity, the long free paths of sound waves, any electrons' heat and a film's interfaces are left out.", "known_error": "It usually reads low, and it failed its check on films. For about 55 bulk oxide glasses at room temperature, it gave a median 0.8 of the measured value, and 0.65 to 1.1 for eight in ten. About a quarter of those were measured as diffusivities, which we multiplied by our own heat capacities. For 19 oxide and nitride films the median was 0.8 too, but that range was 0.5 to 1.6, and it predicted the changes between one laboratory's films no better than assuming none. In–Zn and In–Ga–Zn oxides read 0.45 to 0.75, and no oxide of Hf or Zr could be checked. Other temperatures are nearly unchecked, and the cold values can be much lower still, as Si₃N₄'s was at 100 K.", "at_300_k_w_per_m_k": 0.74, "along_x_y_and_z_at_300_k_w_per_m_k": [0.709, 0.673, 0.836], "by_temperature_w_per_m_k": {"100 K": 0.349, "150 K": 0.498, "200 K": 0.605, "250 K": 0.683, "300 K": 0.74, "400 K": 0.812, "500 K": 0.854, "600 K": 0.88}}, "dielectric_response": {"method": "Perturbation theory in r²SCAN+rVV10 by our DFT code, on a shifted 2×2×2 mesh, with the ions' part from the harmonic modes at Γ. One soft mode can dominate that part in a cell.", "known_error": "These weren't themselves checked against measurements. In 356 oxide cells both constants were a median 2% above those of a method in VASP, whose static constant erred by about 25% against measured oxides. That one was 1.6 to 1.8 times too high for five of nine films with much La or Zr, and only 0.4 to 0.6 of the four highest measured constants, those of Nb₂O₅, SrTa₂O₆, LaLuO₃ and a bismuth borate.", "electronic_dielectric_constant": 3.26, "static_dielectric_constant": 10.4, "mean_born_charges_e": {"Al": 2.55, "Ba": 2.69, "La": 3.78, "N": -2.32, "O": -2.0, "Si": 2.98}}, "run_times": ["r²SCAN+rVV10 relaxation, perturbation theory with a field and Allen–Feldman sums in our DFT code (100 atoms): 415 s on 16 vCPUs (AMD EPYC)."]}